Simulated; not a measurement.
{"formula": "C18H18Bi2Br6S4", "space_group": "P-1", "property": "refractive index and optical absorption", "method": {"name": "r²SCAN with spin–orbit coupling, by independent particles, with the shift that would give HSE06's gap without the coupling, and without excitons, local fields or phonons", "program": "dft", "known_error": "In our tests it missed 15 measured gaps of compounds of Tl, Pb or Bi by 0.4 eV on average, mostly too low, and eight refractive indices were 4% too high."}, "notes": ["Each transition is smeared by 0.1 eV, which limits how well an onset is placed.", "Local fields would lower the index and the absorption most for light polarised perpendicular to its layers. In our tests on four layered semiconductors, that index less the one within the layers was 0.2 to 0.6 too high, so a large birefringence may be half the real one, and a small one many times too small or of the wrong sign.", "The remaining notes are on the crystal's structure and ground state.", "Without spin–orbit coupling, the gap in r²SCAN+rVV10 of a compound of Pb, Bi or Po can be far wider than the real one, as it is in PbTe and Bi₂Te₃.", "With spin–orbit coupling a gap in r²SCAN+rVV10 is usually too narrow, so it needn't be nearer the real one than the gap without."], "structure": {"cell": {"a": 6.908, "b": 9.369, "c": 11.502, "alpha": 90.81, "beta": 95.22, "gamma": 109.85}, "sites": [["Bi", "2i", 0.2014, 0.4535, 0.3925], ["C", "2i", 0.0111, 0.2019, 0.1506], ["C", "2i", 0.0657, 0.2294, 0.0372], ["C", "2i", 0.0952, 0.1104, 0.2201], ["C", "2i", 0.1951, 0.591, 0.888], ["C", "2i", 0.2084, 0.1734, 0.9951], ["C", "2i", 0.2383, 0.0541, 0.1778], ["C", "2i", 0.2433, 0.0235, 0.6507], ["C", "2i", 0.2984, 0.086, 0.0648], ["C", "2i", 0.4402, 0.0262, 0.0202], ["H", "2i", -0.003, 0.2946, 0.981], ["H", "2i", 0.0474, 0.5081, 0.905], ["H", "2i", 0.251, 0.1968, 0.9072], ["H", "2i", 0.2687, 0.1398, 0.6266], ["H", "2i", 0.2806, 0.6536, 0.9679], ["H", "2i", 0.2887, 0.535, 0.8474], ["H", "2i", 0.3013, 0.9834, 0.232], ["H", "2i", 0.3062, 1.0224, 0.7408], ["H", "2i", 0.3162, -0.0313, 0.5928], ["S", "2i", 0.0348, 0.0796, 0.3661], ["S", "2i", 0.1523, 0.7194, 0.7833], ["Br", "2i", 0.0139, 0.3393, 0.619], ["Br", "2i", 0.3914, 0.5876, 0.2058], ["Br", "2i", 0.4718, 0.6849, 0.5541]], "relaxed_in": "r²SCAN+rVV10", "starting_structure": "a measured one from the Crystallography Open Database"}, "values": {"refractive_index_at_long_wavelengths": 2.15, "electronic_permittivity": 4.63, "refractive_index_at_589_nm": 2.4, "refractive_index_at_589_nm_by_polarisation": {"at 48° from b": 2.17, "at 38° from c": 2.28, "at 44° from a": 2.73}, "birefringence_at_long_wavelengths": 0.385, "birefringence_at_589_nm": 0.558, "abbe_number": null, "onset_of_direct_absorption_at_1_per_μm_eV": 2.39, "onset_above_band_gap_eV": 0.04, "onset_of_direct_absorption_at_10_per_μm_eV": 2.85, "direct_absorption_at_589_nm_per_μm": 0, "efficiency_of_an_ideal_solar_cell_0.5_μm_thick_by_direct_absorption_percent": 14.1}, "ground_state": {"method": "r²SCAN+rVV10", "program": "dft", "energy_above_hull_meV_per_atom": 139, "magnetic_order": "none"}, "notes_on_the_results": {"notes": ["Every transition is moved up by 0.52 eV, which without the coupling would make the least direct gap 3.05 eV, as in HSE06. The coupling narrows r²SCAN's least direct gap by 0.66 eV, to 1.86 eV, which the shift makes 2.39 eV. It narrows r²SCAN's band gap by 0.67 eV, and the same change turns the 3.01 eV in HSE06 into 2.34 eV.", "Some polarisation reaches 1 per μm at 2.39 eV, and at 2.74 eV all of them do, a spread of 0.35 eV. The first polarisation lies at 45° from c and the last at 40° from c, 82° apart.", "Up to 9 eV, the mean ε₂, smoothed, has peaks of 5.4 at 3.4 eV, 3.8 at 5.8 eV and 2.2 at 7.8 eV.", "The mean index rises by 0.0311 from 656 to 486 nm, for an Abbe number of 45.2, which doesn't count, since the crystal absorbs at or near those wavelengths.", "Sunlight (AM1.5G) offers 8.3 mA/cm² above the band gap of 2.34 eV, of which a film 500 nm thick on a mirror, with no reflection at its front, absorbs 7.5. With only the radiative loss of a perfect absorber with that gap, a film's efficiency would be 14.1%.", "Without the coupling, by the same functional and shift, absorption would reach 1 per μm at 3.05 eV, which is 0.04 eV above its band gap of 3.01 eV; the spread between polarisations would be 0.47 eV; the index at 589 nm would be 2.27; the Abbe number would be 6.8; a film's efficiency would be 4.0%.", "HSE06's own gap with the coupling is 2.20 eV, where this spectrum takes 2.34."]}, "run_times": {"this_property": ["r²SCAN single point, 2 runs (48 atoms): 11 s (60 k-points) and 26 s (18 k-points) on 16 vCPUs.", "r²SCAN single point with band energies, 3 runs (48 atoms, 18 k-points): from 17 s (bands at 30 k-points) to 28 s (bands at 74 k-points) on 16 vCPUs (AMD EPYC), summing to 69 s.", "HSE06 single point with band energies (48 atoms, 18 k-points, bands at 8 k-points): 56 s on 32 vCPUs (AMD EPYC).", "r²SCAN+SOC single point with band energies (48 atoms, 18 k-points, with a search for the band edges over many further k-points): 33 s on 16 vCPUs (AMD EPYC).", "r²SCAN+SOC single point with independent-particle optics (48 atoms, 18 k-points, 144-point k-mesh for the optics, 294 empty bands): 42 min on 32 vCPUs (AMD EPYC).", "r²SCAN single point with independent-particle optics, 2 runs (48 atoms, 147 empty bands): 5.2 min (18 k-points, 144-point k-mesh for the optics) and 17 min (24 k-points) on 16 vCPUs.", "Together these used 29 vCPU-hours."]}}